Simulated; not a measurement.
{"formula": "AgWCl6", "space_group": "P-1", "property": "orbital make-up of the electronic states", "method": {"name": "r²SCAN+U+rVV10 (U = 3 eV on W), with Löwdin's projections of the states", "program": "our DFT code", "known_error": "In our tests on eleven compounds of Cr to Ni, VASP's U, which acts on other orbitals than our DFT code's, gave the d states 1 to 9 points more of the valence edge, in one made the lowest empty state another band's, and moved the d states' centre up by up to 0.4 eV and the anion's p down by up to 0.6 in the five where those were compared, while another choice of orbitals often changes a share by 10 to 60% of itself."}, "notes": ["Our DFT code projects the states on free atoms' orbitals, made orthogonal by Löwdin's method, and our own script averages over energy, so counts and shares are approximate.", "A shell's centre is the mean energy of the middle 80% of its filled states, over all its element's atoms, and its marks are the means around their 10% and 90% points. Its count includes its share of the bonds, so a formally empty shell has one too.", "Energies are from the valence-band top, and states are counted down to −12 eV, or −17 for W 5d and Cl 3p. A shell may have gaps between its marks, so its centre is a mean and needn't be a level. Weight in a distant band can pull a mark far out, and the centre too.", "The U lowers the filled states of the shell that it acts on and raises the empty ones, so these figures depend on its size.", "The shares of the highest filled and the lowest empty state are means over any states that are degenerate with them. Those within 0.3 eV can differ, since a flatter band nearby can outweigh that state.", "The rest of the states lies in shells that aren't named, such as most elements' outer s, or in no orbital, as between the atoms. Most metals' empty p shells aren't projected on, so their neighbours' counts and shares take in part of that weight.", "These states are calculated without spin–orbit coupling, which would split W 5d.", "The remaining notes are on the crystal's structure and ground state.", "The magnetic orders were compared without spin–orbit coupling, which is strong on W, and can change which is lowest.", "r²SCAN+U+rVV10 can choose the wrong magnetic order, or give one to a crystal that really has none.", "A U can give moments to a compound with one d electron that really has none, as it does the metal SrVO₃, and VO₂, whose ions really pair.", "With a U, an order of the d orbitals can distort a crystal far more than it really does."], "caution": "The crystal's structure or ground state is in some doubt; see the notes after the results.", "structure": {"cell": {"a": 6.137, "b": 6.191, "c": 6.717, "alpha": 62.63, "beta": 63.48, "gamma": 60.4}, "sites": [["Ag", "1a", 0, 0, 0], ["W", "1h", 0.5, 0.5, 0.5], ["Cl", "2i", 0.1013, 0.4452, 0.7355], ["Cl", "2i", 0.2771, 0.9028, 0.2618], ["Cl", "2i", 0.4467, 0.7171, 0.7332]], "relaxed_in": "r²SCAN+U+rVV10 (U = 3 eV on W)", "starting_structure": "a calculated one from the Alexandria database"}, "values": {"filled_shells": {"Ag 4d": {"electrons_per_atom": 9.9, "centre_eV": -2.44, "lower_mark_eV": -4.0, "upper_mark_eV": -1.0}, "W 5d": {"electrons_per_atom": 4.1, "centre_eV": null, "lower_mark_eV": null, "upper_mark_eV": -1.4}, "Cl 3p": {"electrons_per_atom": 5.4, "centre_eV": -3.27, "lower_mark_eV": -5.4, "upper_mark_eV": -1.4}}, "shares_within_0.3_eV_of_the_valence_band_top_percent": {"Cl 3p": 52, "W 5d": 27, "Ag 4d": 19, "the rest": 2}, "shares_within_0.3_eV_of_the_conduction_band_bottom_percent": {"W 5d": 63, "Cl 3p": 30, "Ag 4d": 2, "the rest": 5}, "shares_of_the_highest_filled_state_percent": {"Cl 3p": 53, "W 5d": 25, "Ag 4d": 20, "the rest": 1}, "shares_of_the_lowest_empty_state_percent": {"W 5d": 69, "Cl 3p": 26, "the rest": 5}, "other_spins_edge_below_the_valence_band_top_eV": 0.62, "other_spins_edge_above_the_conduction_band_bottom_eV": 0.73, "top_and_bottom_have_opposite_spins": false}, "ground_state": {"method": "r²SCAN+U+rVV10", "program": "our DFT code", "energy_above_hull_meV_per_atom": 6, "magnetic_order": "ferromagnetic", "kind_of_order_is_decided_in_this_method": false}, "notes_on_the_results": {"notes": ["Part of W 5d lies far down, among the s bands, which pull its lower mark down to −10.8 eV, and can pull its centre too, which comes out at −4.64 eV, so neither is given as a value.", "The remaining notes are on the crystal's structure and ground state.", "The crystal's relaxation began in space group R-3 with 8 atoms in the primitive cell, and didn't keep that symmetry.", "The magnetic order is undecided, since the lowest states are too close to rank with confidence.", "The gap depends on the order: in r²SCAN+U+rVV10 and on the same k-points, another state, with opposed spins and no net moment, has a gap that is 0.50 eV wider.", "The electrons with a U may settle in several states, and this is the lowest that a search found in this cell.", "The gap in r²SCAN+U+rVV10 may be too narrow, but a U on Mo or W can also open a gap in a crystal that is really a metal."]}, "run_times": {"this_property": ["Our DFT code, r²SCAN+U+rVV10 single point with density of states (8 atoms, 180 k-points, 1,210-point k-mesh for the density of states, spin-polarised): 83 s on 16 vCPUs (Intel Xeon)."]}}